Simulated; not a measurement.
{"material": "amorphous Sn₄₅Zn₂₁Ga₂₀Zr₁₄ oxide", "family": "amorphous oxide semiconductors", "design": {"base": "Sn", "second": "Zr", "second_percent": 14, "third": "Ga", "third_percent": 20, "fourth": "Zn", "fourth_percent": 21}, "nominal_atomic_percent": {"Ga": 7.43, "O": 62.83, "Sn": 16.73, "Zn": 7.81, "Zr": 5.2}, "method": "One cell of this glass, which learned potentials quenched from the melt and DFT then relaxed. One cell's values scatter about the glass's. Springs kept the hot anions from pairing. So fast a quench leaves more disorder than a real glass has, and the composition may really crystallise or unmix. VASP then calculated the cells in r²SCAN+rVV10 at one k-point, without spin. A cell counts as relaxed if no force is over 0.15 eV/Å. A learned potential proposes how the ions follow a strain or a field, and directions in which it slides are pinned. That can leave one cell's modulus a fifth too high. The moduli are Voigt's averages, an upper bound. Neighbours are counted within 1.32 times the cation's usual distance to its three nearest anions, and their means are over the cations. The mean bond length averages each kind of bond's median. The formation energy is from the elements' crystals and molecules, whose runs had their own cutoff and k-meshes, with no correction. The electrons' responses are plain r²SCAN's. ε∞ is from our DFT code, by perturbation theory on a 3×3×3 mesh, with the cells as VASP had relaxed them. The ions' part of κ is VASP's, with Born charges from a finite field at one k-point. The spectrum is VASP's, of independent electrons on a 3×3×3 mesh, with the empty bands raised by HSE06's shift. Tauc's line is fitted where α is 30,000 to 200,000 per cm, and no gap is given where it ends well below the cells' lowest transitions. The index is at 633 nm, from our DFT code's ε∞, with that spectrum's dispersion.", "check_against_measurements": {"summary": "Against measurements on dense films and bulk glasses of oxides and oxynitrides, this method's mean error, and its root-mean-square error in a change, were: density 1% low and 5% (45 cases); Young's modulus 18% low and 21% (29 cases); index 1% high and 3% (34 cases); dielectric constant κ 3% low and 37% (76 cases); Tauc gap 13% low and 23% (31 cases, and 1 with no value). Over amorphous materials of all sorts, they were 1% high and 2% for 50 bond lengths, and 1% high and 13% for 53 coordination numbers. No formation energy or thermal conductivity was compared. Those cases had ε∞ from VASP's finite field at one k-point, so the index and κ with our DFT code's ε∞ haven't been compared with measurements.", "properties": {"density": {"bar": "met", "least_change_taken_as_resolved": "12%"}, "Young's modulus": {"bar": "missed, with an error in a change of 21% (23% among films), against a bar of 11% and 64% for predicting no change", "least_change_taken_as_resolved": "26%"}, "refractive index": {"bar": "missed, with an error in a change of 4.1% among films, against a bar of 3.5% and 19% for predicting no change", "least_change_taken_as_resolved": "7%"}, "dielectric constant κ": {"bar": "missed, with an error in a change of 37% (45% among films), against a bar of 15% and 90% for predicting no change", "least_change_taken_as_resolved": "57%"}, "mean bond length": {"bar": "missed, with an error in a change of 2.7% among films, against a bar of 2% and 22% for predicting no change", "least_change_taken_as_resolved": "4%"}, "mean coordination number": {"bar": "missed, with an error in a change of 13% (15% among films), against a bar of 10% and 69% for predicting no change", "least_change_taken_as_resolved": "17%"}}}, "atoms_in_the_cell": {"Ga": 8, "O": 64, "Sn": 17, "Zn": 8, "Zr": 5}, "density_g_per_cm3": 6.01, "youngs_modulus_gpa": 122.194, "mean_coordination": 5.342, "mean_bond_length_angstrom": 2.029, "formation_energy_ev_per_atom": -2.058, "static_dielectric_constant": 13.946, "refractive_index": 2.07, "bulk_modulus_gpa": 114.065, "shear_modulus_gpa": 46.235, "electronic_dielectric_constant": 4.13, "hse06_gap_between_levels_at_gamma_ev": 3.039, "failures": [], "structure_from_the_learned_potential": {"cubic_cell_side_angstrom": 10.823, "positions_angstrom": {"Ga": [[0.997, 4.218, 5.651], [0.496, 5.278, 8.79], [10.629, 2.35, 7.798], [3.199, 6.662, 3.898], [4.313, 10.055, 6.6], [7.767, 0.995, 7.357], [2.038, 3.72, 0.289], [9.024, 3.419, 10.297]], "O": [[8.197, 0.044, 5.771], [9.321, 6.6, 2.914], [2.7, 5.916, 2.212], [10.418, 3.664, 9.062], [1.615, 5.41, 10.306], [5.616, 10.524, 2.523], [8.595, 10.131, 1.135], [7.12, 0.349, 8.947], [5.533, 1.74, 4.264], [1.732, 7.966, 4.109], [3.111, 1.784, 1.918], [3.126, 8.887, 1.693], [7.511, 2.435, 6.272], [7.635, 8.992, 3.899], [9.911, 6.42, 9.162], [2.847, 6.282, 5.69], [8.519, 5.431, 6.818], [9.161, 8.943, 8.569], [9.995, 7.377, 5.742], [4.874, 2.126, 8.764], [5.515, 9.201, 10.654], [0.081, 10.298, 9.91], [4.613, 6.834, 0.763], [0.172, 9.725, 6.095], [7.135, 6.919, 9.292], [2.232, 3.226, 4.738], [7.451, 3.578, 9.263], [5.143, 7.078, 7.002], [0.022, 5.057, 4.299], [1.165, 1.106, 7.56], [9.13, 7.682, 0.398], [9.18, 4.79, 0.693], [5.528, 4.187, 6.363], [3.885, 3.957, 0.409], [9.228, 1.82, 0.294], [3.302, 7.63, 9.471], [10.531, 1.808, 3.594], [3.616, 0.893, 6.605], [4.593, 5.155, 3.859], [10.424, 3.114, 6.197], [6.975, 6.062, 4.625], [10.167, 9.493, 3.319], [2.642, 3.743, 7.54], [1.866, 2.321, 9.952], [8.07, 1.166, 3.277], [0.81, 0.232, 1.653], [6.935, 7.489, 1.684], [2.719, 9.127, 6.613], [0.873, 5.628, 7.03], [4.735, 7.786, 3.713], [2.077, 0.186, 3.997], [4.859, 5.253, 8.912], [0.972, 8.162, 8.291], [5.558, 9.702, 5.358], [7.667, 8.272, 6.405], [5.062, 9.523, 8.193], [5.666, 1.62, 0.308], [3.161, 0.071, 9.518], [6.336, 4.903, 0.532], [0.892, 8.028, 0.761], [9.401, 1.069, 8.199], [8.205, 3.959, 4.155], [0.959, 3.531, 1.763], [5.775, 3.45, 2.459]], "Sn": [[2.59, 7.052, 0.489], [6.733, 0.108, 4.27], [9.251, 9.221, 5.256], [7.802, 6.206, 0.318], [6.08, 7.698, 5.263], [5.02, 1.627, 2.225], [5.534, 3.588, 10.012], [5.276, 0.166, 9.691], [1.643, 2.112, 3.224], [2.931, 1.883, 8.23], [5.25, 7.607, 9.054], [4.702, 5.093, 1.864], [8.729, 8.413, 2.218], [1.476, 9.485, 2.792], [9.0, 5.74, 4.77], [10.557, 8.28, 9.948], [8.589, 7.171, 7.795]], "Zn": [[9.139, 2.387, 4.855], [1.55, 0.551, 10.726], [2.575, 9.243, 8.651], [10.539, 4.994, 2.298], [8.779, 0.095, 10.043], [1.796, 0.188, 5.867], [10.639, 10.302, 7.931], [7.347, 4.02, 7.359]], "Zr": [[1.275, 7.63, 6.232], [5.185, 8.644, 1.803], [9.595, 0.849, 2.014], [4.01, 5.155, 7.069], [6.215, 3.816, 4.476]]}}, "structure_relaxed_by_dft": {"cubic_cell_side_angstrom": 10.816, "positions_angstrom": {"Ga": [[1.024, 4.218, 5.658], [0.495, 5.286, 8.793], [10.624, 2.353, 7.79], [3.196, 6.649, 3.895], [4.305, 10.047, 6.595], [7.754, 0.996, 7.352], [2.035, 3.716, 0.298], [9.021, 3.416, 10.296]], "O": [[8.194, 0.048, 5.761], [9.32, 6.605, 2.922], [2.697, 5.906, 2.202], [10.423, 3.664, 9.07], [1.617, 5.418, 10.312], [5.625, 10.52, 2.512], [8.582, 10.122, 1.136], [7.108, 0.354, 8.949], [5.532, 1.736, 4.261], [1.727, 7.956, 4.1], [3.111, 1.778, 1.91], [3.126, 8.878, 1.69], [7.496, 2.441, 6.255], [7.623, 8.982, 3.893], [9.882, 6.412, 9.164], [2.84, 6.268, 5.69], [8.503, 5.435, 6.812], [9.144, 8.947, 8.563], [9.98, 7.377, 5.742], [4.867, 2.133, 8.752], [5.507, 9.194, 10.65], [0.086, 10.29, 9.903], [4.614, 6.839, 0.757], [0.168, 9.711, 6.091], [7.129, 6.921, 9.289], [2.247, 3.21, 4.727], [7.444, 3.574, 9.26], [5.137, 7.072, 7.001], [0.049, 5.071, 4.297], [1.166, 1.098, 7.542], [9.137, 7.679, 0.406], [9.183, 4.787, 0.709], [5.526, 4.189, 6.359], [3.888, 3.962, 0.418], [9.217, 1.811, 0.294], [3.293, 7.629, 9.46], [10.53, 1.765, 3.613], [3.617, 0.901, 6.591], [4.597, 5.163, 3.863], [10.415, 3.128, 6.189], [6.978, 6.06, 4.615], [10.16, 9.487, 3.315], [2.615, 3.749, 7.511], [1.874, 2.324, 9.936], [8.065, 1.161, 3.276], [0.809, 0.226, 1.645], [6.932, 7.47, 1.684], [2.71, 9.112, 6.607], [0.861, 5.647, 7.025], [4.728, 7.794, 3.712], [2.09, 0.166, 3.984], [4.857, 5.26, 8.911], [0.965, 8.136, 8.295], [5.553, 9.7, 5.349], [7.659, 8.273, 6.401], [5.069, 9.516, 8.19], [5.653, 1.625, 0.31], [3.162, 0.073, 9.512], [6.343, 4.899, 0.535], [0.89, 8.041, 0.77], [9.393, 1.069, 8.192], [8.216, 3.955, 4.137], [0.945, 3.504, 1.77], [5.768, 3.451, 2.47]], "Sn": [[2.586, 7.056, 0.49], [6.725, 0.107, 4.264], [9.24, 9.217, 5.247], [7.812, 6.202, 0.313], [6.074, 7.692, 5.264], [5.019, 1.628, 2.227], [5.523, 3.589, 10.005], [5.27, 0.168, 9.69], [1.643, 2.089, 3.224], [2.926, 1.89, 8.211], [5.242, 7.607, 9.057], [4.716, 5.104, 1.861], [8.722, 8.406, 2.219], [1.47, 9.466, 2.777], [9.01, 5.731, 4.769], [10.548, 8.281, 9.942], [8.573, 7.171, 7.792]], "Zn": [[9.133, 2.37, 4.859], [1.558, 0.554, 10.714], [2.558, 9.244, 8.643], [10.531, 4.975, 2.309], [8.769, 0.084, 10.032], [1.79, 0.18, 5.853], [10.632, 10.3, 7.923], [7.34, 4.023, 7.361]], "Zr": [[1.261, 7.618, 6.219], [5.192, 8.638, 1.812], [9.596, 0.844, 2.01], [4.009, 5.157, 7.062], [6.229, 3.818, 4.479]]}}, "run_times": ["r²SCAN response to a field in our DFT code, 4 runs (100 to 102 atoms): 28 to 36 s each on one H100."]}